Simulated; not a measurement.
{"formula": "Pa2Ru6P", "space_group": "Fm-3m", "property": "relaxed structure and formation energy", "method": {"name": "r²SCAN", "program": "dft", "known_error": "On compounds of Pa to Cm in our tests, with or without rVV10, it missed over 50 measured formation enthalpies by 0.07 to 0.08 eV per atom and 147 volumes by 2.2% on average. Its competing phases and elements may have used any of our builds. Put on one zero, their energies agreed within 0.13 meV per atom in nine of ten, but about one magnetic run in fifty ended in another state."}, "notes": ["A learned potential took the relaxation's first steps, and DFT finished it. No distortion of lower symmetry was looked for, except any that an order of spins or orbitals brings, so the crystal may be unstable against one.", "The values with spin–orbit coupling rest on a further run, with no atom moved. All the others leave it out. With Pa to Cm we haven't tested the coupling's effect on the formation energy against measurement, and it can differ much between functionals and between programs.", "The hull is built from a list of measured and predicted phases of these elements, in the same method. Most of those were relaxed by a learned potential and then loosely by DFT, which in a few left the potential's cell as it was.", "In our tests the cohesive energies of 22 transition metals missed by 0.4 eV per atom on average, and a compound carries its elements' errors in proportion.", "In our tests the cohesive energies of Th to Cm missed by up to 1 eV per atom.", "The states at the Fermi level are averaged over about 0.1 eV.", "Our list of phases has no other structure of this formula, so none was compared.", "Few compounds of Pa have been made, so a missing competing phase is likelier than usual.", "Protactinium has no stable isotope, so this crystal is radioactive.", "DFT can miss strong correlation in the 5f bands of protactinium, so the real states at the Fermi level may be quite different."], "structure": {"cell": {"a": 8.35}, "sites": [["Pa", "8c", 0.25, 0.25, 0.25], ["Ru", "24e", 0.2647, 0, 0], ["P", "4a", 0, 0, 0]], "relaxed_in": "r²SCAN", "before_relaxation": {"source": "a calculated one from the Alexandria database", "space_group": "Fm-3m", "cell": {"a": 8.408}, "sites": [["Pa", "8c", 0.25, 0.25, 0.25], ["Ru", "24e", 0.265, 0, 0], ["P", "4a", 0, 0, 0]]}}, "values": {"formation_energy_eV_per_atom": -0.606, "energy_above_hull_meV_per_atom": 0, "cohesive_energy_eV_per_atom": 6.6, "band_gap_eV": 0.0, "states_at_fermi_level_per_eV_per_atom": 0.48, "unenhanced_sommerfeld_coefficient_mJ_per_K2_per_mol_of_atoms": 1.13, "density_g_per_cm3": 12.54, "volume_Å3_per_atom": 16.17, "magnetic_order": "none", "formation_energy_with_spin_orbit_eV_per_atom": -0.634, "band_gap_with_spin_orbit_eV": 0.0, "states_at_fermi_level_with_spin_orbit_per_eV_per_atom": 0.48, "dimensions_of_bonding": 3, "is_polar": false, "nearest_neighbours_Å": {"Ru–P": 2.21, "Pa–Ru": 2.95}, "neighbours": {"Pa": "12 Ru at 2.95 Å [cuboctahedron]", "Ru": "1 P at 2.21 Å, 8 Ru (4 at 2.78 and 4 at 3.13 Å) and 4 Pa at 2.95 Å", "P": "6 Ru at 2.21 Å [PRu₆ octahedron]"}, "lowest_mixture_of_other_formulas": [{"formula": "Pa2Ru5P2", "space_group": "P4/mmm", "share_of_atoms": 0.5, "formation_energy_eV_per_atom": -0.855, "structure_is_from": "Alexandria"}, {"formula": "PaRu3", "space_group": "Pm-3m", "share_of_atoms": 0.444, "formation_energy_eV_per_atom": -0.369, "structure_is_by_analogy": true}, {"formula": "Ru", "share_of_atoms": 0.056}], "energy_above_that_mixture_meV_per_atom": -15}, "notes_on_the_results": {"notes": ["The formation energy is relative to tetragonal Pa, hcp Ru and black P (measured enthalpies usually start from red P or else from white P, which lies higher).", "The relaxed crystal is itself among the listed phases, one from Alexandria.", "No lower state came from starting with parallel spins."]}, "run_times": {"relaxation_and_ground_state": ["The learned potential PET-MAD, first guess at the structure, which DFT may not use (9 atoms): 16 s on 4 vCPUs (AMD EPYC).", "r²SCAN single point, 5 runs (9 atoms): from 5 s (6×6×6 k-mesh, light settings) to 10 s (6×6×6 k-mesh, spin-polarised, light settings) on 4 vCPUs, summing to 38 s.", "r²SCAN relaxation (9 atoms, 7×7×7 k-mesh, 5 steps): 14 s on 4 vCPUs (AMD EPYC).", "r²SCAN single point with band energies (9 atoms, 7×7×7 k-mesh, bands at 68 k-points): 14 s on 4 vCPUs (Intel Xeon 6975P-C).", "r²SCAN single point with density of states (9 atoms, 5×5×5 k-mesh, 10×10×10 k-mesh for the density of states): 13 s on 4 vCPUs (Intel Xeon 6975P-C).", "r²SCAN+SOC single point with density of states (9 atoms, 5×5×5 k-mesh, 10×10×10 k-mesh for the density of states): 19 s on 4 vCPUs (AMD EPYC 9R45).", "Together these used 7.6 vCPU-minutes."]}}